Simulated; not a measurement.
{"formula": "Ca3Zn2Si4", "space_group": "C2/m", "property": "orbital make-up of the electronic states", "method": {"name": "r²SCAN, with Löwdin's projections of the states", "program": "our DFT code", "known_error": "In our tests on 61 crystals, our DFT code and VASP agreed within 0.05 eV on a centre and 1 point on a share nine times in ten, but another choice of orbitals often changes a share by 10 to 60% of itself, and typically moves a centre by 0.1 eV, or by 0.3 for an early metal's d and 0.7 for a metal's p."}, "notes": ["Our DFT code projects the states on free atoms' orbitals, made orthogonal by Löwdin's method, and our own script averages over energy, so counts and shares are approximate.", "A shell's centre is the mean energy of the middle 80% of its filled states, over all its element's atoms, and its marks are the means around their 10% and 90% points. Its count includes its share of the bonds, so a formally empty shell has one too.", "In our tests against measurement (in arXiv:1505.05245 and arXiv:2007.11150), r²SCAN put the d states of Zn and Cd 1.6 to 3.2 eV too high.", "Energies are from the Fermi level, and states are counted down to −17 eV. A shell may have gaps between its marks, so its centre is a mean and needn't be a level. Weight in a distant band can pull a mark far out, and the centre too.", "Densities of states are of both spins, and are converged to about 5%, except beside narrow peaks and in dips. Those at the Fermi level are averaged over about 0.1 eV, so beside a steep edge they take in its tail.", "The rest of the states lies in shells that aren't named, such as most elements' outer s, or in no orbital, as between the atoms. Most metals' empty p shells aren't projected on, so their neighbours' counts and shares take in part of that weight.", "The empty d shell of Ca is projected on for the shares, and not for the counts.", "The d shell of Ca is wide enough to take in part of the neighbours' states, so its weight at the Fermi level can be too high."], "caution": "The crystal's structure or ground state is in some doubt; see the notes after the results.", "values": {"filled_shells": {"Zn 3d": {"electrons_per_atom": 9.9, "centre_eV": -7.97, "lower_mark_eV": -8.4, "upper_mark_eV": -7.6}, "Si 3p": {"electrons_per_atom": 3.8, "centre_eV": -3.06, "lower_mark_eV": -6.9, "upper_mark_eV": -0.9}}, "states_at_the_fermi_level_per_eV_per_atom": 0.23, "mean_states_per_eV_per_atom_in_ranges_from_the_fermi_level": {"−1.5 to 0 eV": 0.32, "−0.3 to 0 eV": 0.17, "0 to 0.3 eV": 0.3, "0 to 1.5 eV": 0.32}, "shares_at_the_fermi_level_percent": {"Ca 3d": 45, "Si 3p": 28, "the rest": 27}, "states_at_the_fermi_level_per_eV_per_atom_of_its_element": {"Ca 3d": 0.32, "Zn 3d": 0.005, "Si 3p": 0.14}}, "structure": {"cell": {"a": 11.157, "b": 4.128, "c": 8.236, "beta": 97.66}, "sites": [["Ca", "2a", 0, 0, 0], ["Ca", "4i", 0.3376, 0, 0.3307], ["Zn", "4i", 0.3871, 0, 0.7168], ["Si", "4i", 0.0585, 0, 0.3904], ["Si", "4i", 0.2811, 0, 0.9459]], "relaxed_in": "r²SCAN", "starting_structure": "a calculated one from the Open Quantum Materials Database"}, "ground_state": {"method": "r²SCAN", "program": "our DFT code", "energy_above_hull_meV_per_atom": 6, "magnetic_order": "none"}, "notes_on_the_results": {"notes": ["Within 1.5 eV of the Fermi level the density of states, per eV and atom and averaged over about 0.1 eV, is highest (0.45) at −1.05 eV. Within 1.5 eV of the Fermi level it is lowest (0.15) at −0.15 eV.", "The remaining notes are on the crystal's structure and ground state.", "The crystal lies 6 meV per atom above another structure of this formula, one from our own calculations in space group P-62m."]}, "run_times": {"this_property": ["Our DFT code, r²SCAN single point with density of states, 2 runs (9 atoms, 405 k-points, 2,312-point k-mesh for the density of states): 30 to 34 s each on 16 vCPUs (AMD EPYC).", "Of these, the runs added for the analysis of the shells (methods run: r²SCAN) used 9.1 vCPU-minutes.", "Of these, the runs added for the analysis of the Fermi level (methods run: r²SCAN) used 8.0 vCPU-minutes.", "A calculation may also rest on runs that weren't added for it."]}}